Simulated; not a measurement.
{"formula": "Cr3Al8", "space_group": "C2/m", "property": "magnetic moments under pressure", "method": {"name": "r²SCAN, from cells of slightly less and more volume with the shape and atoms relaxed, at 0 K", "program": "dft", "known_error": "In our tests of r²SCAN on three strongly magnetic metals, the net moment's fall with pressure was within 12% of the measured one in two of them, but three times too small in YFe₂, and in 29 crystals whose d ln m/d ln V was 1 or more, another meta-GGA found no magnetic order in half, and typically differed by a factor of two in the rest."}, "notes": ["The remaining notes are on the crystal's structure and ground state.", "r²SCAN puts the magnetic metals Cr, Fe and Co too low in energy beside many of their compounds, so one that has been made can seem unstable, most of all where that element is among its competing phases.", "r²SCAN can give a metal moments that are too large, or that the real one lacks, and can choose the wrong order."], "values": {"log_moment_slope_with_log_volume": 1.3, "hydrostatic_bulk_modulus_GPa": 97.0}, "structure": {"cell": {"a": 8.903, "b": 3.834, "c": 9.802, "beta": 103.21}, "sites": [["Cr", "2a", 0, 0, 0], ["Cr", "4i", 0.0903, 0, 0.64], ["Al", "4i", 0.1839, 0, 0.2749], ["Al", "4i", 0.2723, 0, 0.9098], ["Al", "4i", 0.3674, 0, 0.5452], ["Al", "4i", 0.4555, 0, 0.1827]], "relaxed_in": "r²SCAN", "starting_structure": "a guess, made by putting other elements into another crystal's structure, and relaxing or resizing it with learned potentials"}, "ground_state": {"method": "r²SCAN", "program": "dft", "energy_above_hull_meV_per_atom": 40, "magnetic_order": "antiferromagnetic"}, "notes_on_the_results": {"notes": ["With 2% less and more volume (steps of 0.02 in ln V), and the shape and atoms relaxed, in the same magnetic order, the pressure changes by +2.02 and −1.86 GPa, which is a bulk modulus of 97.0 GPa. Each 1% of volume changes a by 0.31%, b by 0.34% and c by 0.34%, and the angles too.", "The integral of the spin density's size, which is 0.96 μB per atom, changes by −2.68% when squeezed and by +2.52% when stretched, so d ln m/d ln V is 1.30."]}, "run_times": {"this_property": ["r²SCAN relaxation in a fixed cell, 7 runs (22 atoms, 360 k-points, spin-polarised): from 30 s (1 step) to 50 s (3 steps) on 16 vCPUs (AMD EPYC), summing to 4.7 min."]}}